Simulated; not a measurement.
{"formula": "La3NiIn", "space_group": "C2/m", "property": "optical response and colour of a metal", "method": {"name": "r²SCAN", "program": "dft", "known_error": "In our tests on 21 metals, its reflectance near 633 nm missed the measured one by 4 percentage points in the median, but by 19 to 28 in copper, TiN and AuAl₂, and in an earlier test by 38 in VN."}, "notes": ["The spectrum is that of independent particles, without local fields or spin–orbit coupling. The free electrons' damping isn't calculated, but taken as 0.1 eV. The transitions between bands are smeared by 0.1 eV, and their lifetimes, which would smooth peaks and dips, are left out.", "A reflectance is a flat surface's at normal incidence, and the colour is that of its mirror reflection in daylight. They and ε are means over polarisations. The film is free-standing and has that mean ε, and the sunlight is AM1.5G. The sphere is far smaller than the wavelength, and a value for a range is a mean over photon energy.", "r²SCAN misplaces the f levels of La, so the transitions from or to them are unreliable.", "The lowest plasmon is taken as the first energy at which ε₁ rises through zero with an ε₂ under 2, or under 5 if that zero is sharp. The strongest peak of energy loss can lie far higher. Over 8 eV ε₁ often grazes zero, so the plasmon can be many eV wide, and another zero could have counted. Its energy hasn't been tested against measurement."], "structure": {"cell": {"a": 12.179, "b": 5.243, "c": 10.394, "beta": 117.59}, "sites": [["La", "4i", 0.1234, 0, 0.4424], ["La", "4i", 0.3558, 0, 0.8301], ["La", "4i", 0.3729, 0, 0.2257], ["Ni", "4i", 0.3965, 0, 0.5173], ["In", "4i", 0.0746, 0, 0.9235]], "relaxed_in": "r²SCAN", "starting_structure": "a calculated one from the Alexandria database"}, "values": {"unscreened_plasma_energy_of_free_electrons_eV": 2.24, "least_unscreened_plasma_energy_over_polarisations_eV": 2.1, "polarisation_of_plasmon_and_onset": "in the direction in which the crystal conducts best", "lowest_plasmon_eV": 11.24, "interband_onset_eV": null, "reflectance_percent": {"450 nm": 55, "550 nm": 58, "633 nm": 59, "650 nm": 58}, "permittivity_at_633_nm": {"ε1": -3.4, "ε2": 23}, "interband_ε2": {"0.5 eV": 77, "0.75 eV": 48, "1 eV": 36, "1.25 eV": 32, "1.5 eV": 27, "2 eV": 22, "3 eV": 12, "5 eV": 5.4}, "plasmonic_quality_−ε1/ε2_at_633_nm": 0.15, "colour_CIELAB": {"L*": 81, "a*": 0, "b*": 3, "C*": 3}, "sunlight_absorbed_by_an_opaque_piece_percent": 40, "daylight_through_a_10_nm_film_percent": 23, "width_of_hyperbolic_range_eV": 0.0, "absorption_of_a_small_sphere_in_water_um2_per_um3": {"400 to 700 nm": 17, "700 to 1350 nm": 4.9}, "mean_interband_ε2_from_800_to_2500_nm": 41}, "ground_state": {"method": "r²SCAN", "program": "dft", "energy_above_hull_meV_per_atom": 41, "magnetic_order": "none"}, "notes_on_the_results": {"notes": ["The free electrons' plasma energy is 2.24 eV (2.4 perpendicular to the bc plane, 2.2 along b and 2.1 along c). The plasmon is given for light polarised in the direction in which the crystal conducts best. That polarisation's ε₁ first rises through zero at 0.71 eV, but with an ε₂ of 50 that is too damped to count as a plasmon. The lowest zero that is sharp, or has little loss, is the plasmon at 11.24 eV.", "For light polarised in the direction in which the crystal conducts best, the ε₂ of the transitions between bands is already over 1 at 0.3 eV, the lowest energy that is looked at, so no onset is given. A clear window, in which it stays under 1 just above the plasmon, is looked for only where the plasmon lies under 5 eV.", "The absorption of a small sphere of it in water has no strong, clear peak between 0.5 and 5 eV, but rises to 97 μm² per μm³ by 5 eV. The sphere's plasmon needs ε₁ near −3.5 and a small ε₂.", "From 0.64 eV to 1.71 eV, ε₁ is negative for one polarisation and positive for another, and that is the widest of several such stretches. But to count as hyperbolic it has to be larger in size than ε₂ in both, and no such range is 0.05 eV wide. Within that stretch it comes nearest at 1.40 eV, where ε is −6.4 + 27i nearly perpendicular to the bc plane and 3.6 + 29i along b."]}, "run_times": {"this_property": ["r²SCAN single point with independent-particle optics (10 atoms, 240 k-points, 227 bands, k·p interpolation between the k-points): 1.8 min on 16 vCPUs (AMD EPYC)."]}}